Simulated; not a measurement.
{"formula": "K2Y2ZrS6", "space_group": "C2/m", "property": "relaxed structure and formation energy", "method": {"name": "r²SCAN+rVV10", "program": "dft"}, "notes": ["A learned potential took the relaxation's first steps, and DFT finished it. No distortion of lower symmetry was looked for, except any that an order of spins or orbitals brings, so the crystal may be unstable against one.", "The hull is built from a list of measured and predicted phases of these elements, in the same method. Most of those were relaxed by a learned potential and then loosely by DFT, which in a few left the potential's cell as it was.", "In our tests the cohesive energies of 22 transition metals missed by 0.4 eV per atom on average, and a compound carries its elements' errors in proportion.", "A label such as S1 counts that element's sites, in the structure's order.", "The formation energy is relative to bcc K, hcp Y (ferromagnetic in r²SCAN+rVV10, unlike the real metal; the moments lower that metal by about 40 meV per Y atom), ω-Zr (lower in r²SCAN+rVV10 than its usual form) and orthorhombic S₈.", "Our list of phases has no other structure of this formula, so none was compared.", "The gap in r²SCAN+rVV10 is typically 20 to 30% too narrow, by our tests."], "structure": {"cell": {"a": 6.783, "b": 11.664, "c": 7.738, "beta": 107.35}, "sites": [["K", "4g", 0, 0.17, 0], ["Y", "4h", 0, 0.3337, 0.5], ["Zr", "2c", 0, 0, 0.5], ["S", "4i", 0.2483, 0, 0.3029], ["S", "8j", 0.2263, 0.1589, 0.698]], "relaxed_in": "r²SCAN+rVV10", "before_relaxation": {"source": "a calculated one from the Alexandria database", "space_group": "C2/m", "cell": {"a": 6.832, "b": 11.735, "c": 7.883, "beta": 107.04}, "sites": [["K", "4g", 0, 0.1694, 0], ["Y", "4h", 0, 0.3335, 0.5], ["Zr", "2c", 0, 0, 0.5], ["S", "4i", 0.2495, 0, 0.306], ["S", "8j", 0.2248, 0.1592, 0.6951]]}}, "values": {"formation_energy_eV_per_atom": -2.096, "energy_above_hull_meV_per_atom": 0, "cohesive_energy_eV_per_atom": 5.27, "band_gap_eV": 2.24, "gap_is_direct": false, "least_direct_gap_eV": 2.55, "density_g_per_cm3": 3.07, "volume_Å3_per_atom": 26.56, "magnetic_order": "none", "dimensions_of_bonding": 3, "is_polar": false, "nearest_neighbours_Å": {"Zr–S": 2.59, "Y–S": 2.73, "K–S": 3.15}, "neighbours": {"K": "6 S (2 at 3.15, 2 at 3.16 and 2 at 3.21 Å) [KS₆ octahedron, angles 72 to 105°]", "Y": "6 S (4 at 2.73 and 2 at 2.74 Å) [YS₆ octahedron, angles 83 to 95°]", "Zr": "6 S (2 at 2.59 and 4 at 2.60 Å) [ZrS₆ octahedron]", "S1": "1 Zr at 2.59 Å, 2 Y at 2.73 Å and 2 K at 3.15 Å", "S2": "1 Zr at 2.60 Å, 2 Y at 2.73 and 2.74 Å and 2 K at 3.16 and 3.21 Å"}, "shortest_distances_of_other_pairs_Å": {"K–K": 3.87, "Y–Y": 3.88, "Y–Zr": 3.89}, "lowest_mixture_of_other_formulas": [{"formula": "K3Y3ZrS8", "space_group": "R-3m", "share_of_atoms": 0.909, "formation_energy_eV_per_atom": -2.125, "structure_is_from": "Alexandria"}, {"formula": "ZrS2", "space_group": "P-3m1", "share_of_atoms": 0.091, "formation_energy_eV_per_atom": -1.796, "structure_is_from": "the Materials Project"}], "energy_above_that_mixture_meV_per_atom": 0}, "notes_on_the_results": {"notes": ["Through its 6 S, Y shares edges with 3 Y and 3 Zr. Through its 6 S, Zr shares edges with 6 Y. That count leaves out K.", "The relaxed crystal is itself among the listed phases, one from Alexandria.", "No moments survive from a start with parallel spins.", "The band gap is indirect, from Γ to the zone-boundary point k = (0, 1, 0). The least direct gap lies at the zone-boundary point k = (0, 1, 0). Here k is in the reciprocal axes of the conventional cell."], "on_the_method": {"known_error": "On compounds with a large volume per atom in our tests, it missed measured formation enthalpies by 0.06 eV per atom and volumes by 1.7% on average. Its competing phases and elements may have used any of our builds. Put on one zero, their energies agreed within 0.13 meV per atom in nine of ten, but about one magnetic run in fifty ended in another state."}}, "run_times": {"relaxation_and_ground_state": ["The learned potential PET-MAD, first guess at the structure, which DFT may not use (11 atoms): 11 s on 4 vCPUs (AMD EPYC).", "r²SCAN+rVV10 single point (11 atoms, 32 k-points, spin-polarised): 14 s on 4 vCPUs (Intel Xeon).", "r²SCAN+rVV10 single point (11 atoms, 180 k-points): 15 s on 16 vCPUs (Intel Xeon).", "r²SCAN+rVV10 relaxation (11 atoms, 32 k-points, 4 steps): 9 s on 16 vCPUs (Intel Xeon).", "r²SCAN+rVV10 single point with band energies (11 atoms, 32 k-points, bands at 76 k-points): 8 s on 16 vCPUs (Intel Xeon).", "r²SCAN+rVV10 single point with band energies (11 atoms, 32 k-points, bands at 10 k-points): 10 s on 4 vCPUs (Intel Xeon).", "Together these used 11 vCPU-minutes."]}}